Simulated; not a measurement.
{"formula": "AgMg2AlTe4", "space_group": "I-42m", "property": "point defect", "of": {"defect": "N on Te's site"}, "method": {"name": "DD-RSH-CAM supercell at one k-point, with the atoms held where r²SCAN+rVV10 left them after a search in PBEsol, and corrected for its size", "program": "VASP 6.6.1, with our DFT code for the band gap and the permittivities, and pydefect 0.10.1 for the correction", "known_error": "Four deep acceptors' levels were 0.4 to 1.2 eV deeper than measured."}, "notes": ["Charges from +1 to −1 were calculated, in a supercell of 48 atoms whose images lie 11.9 Å apart. There, at one mean-value k-point, away from Γ, VASP relaxed ten defect structures with PBEsol, and then, with r²SCAN+rVV10, the best at each charge that the defect held. A relaxation stops, often at its first step in the second functional, once it is predicted to gain under 4 meV more in the first or 8 meV in the second, and that gain is counted. One that runs out of steps may have up to 50 meV left. The size correction (after Kumagai and Oba) uses a static permittivity of 8.0 to 8.1 by axis.", "The remaining notes are on the crystal's structure and ground state.", "r²SCAN+rVV10 puts Cu's and Ag's filled d levels too high, so such a compound's gap is typically 0.6 to 1.1 eV too narrow, and can close.", "With spin–orbit coupling a gap in r²SCAN+rVV10 is usually too narrow, so it needn't be nearer the real one than the gap without."], "caution": "Some of these results are doubtful; see the notes after them.", "structure": {"cell": {"a": 6.402, "c": 12.414}, "sites": [["Ag", "2a", 0, 0, 0], ["Mg", "4d", 0, 0.5, 0.25], ["Al", "2b", 0, 0, 0.5], ["Te", "8i", 0.2378, 0.2378, 0.3794]], "relaxed_in": "r²SCAN+rVV10", "starting_structure": "a calculated one from the Alexandria database"}, "values": {"stable_charges": null, "transition_levels": null}, "ground_state": {"method": "r²SCAN+rVV10", "program": "our DFT code", "energy_above_hull_meV_per_atom": 6, "magnetic_order": "none"}, "notes_on_the_results": {"notes": ["VASP then ran DD-RSH-CAM on two of the defect's structures and on the perfect cell, with the atoms held. Those are the states that were stable in r²SCAN or might become so, and the hybrid hasn't tested any other charge. The valence-band top is the perfect cell's highest level, moved by r²SCAN's step from its k-point to the true top, and the gap of 3.2 eV is DD-RSH-CAM's by our DFT code. These values leave out spin–orbit coupling, which narrows the ground state's gap by 0.19 eV. DD-RSH-CAM's share of exact exchange falls from 100% at short range to 16% at long range, which is the inverse of the crystal's electronic permittivity, and is half way between at 0.4 Å.", "Its levels in DD-RSH-CAM aren't settled, since at a charge of 0 a carrier has a wide orbital, which in so small a cell gains up to 0.3 eV too much by exchange with itself.", "Counting from the valence-band top, the study from r²SCAN+rVV10's energies, in HSE06's gap of 2.7 eV, has (0/−1) at 0.16 eV. That puts (0/−1) 2.51 eV below HSE06's conduction-band bottom.", "These further numbers aren't settled. By DD-RSH-CAM's own states, at 0 and −1, (0/−1) lies 0.47 eV above the valence-band top. The energy of a hole in a wide orbital depends on the cell. At its one k-point, the perfect crystal's highest filled level lies 0.17 eV below the valence-band top, and the hole gains up to 0.26 eV by exchange with itself."]}, "run_times": {"this_property": ["Our DFT code, r²SCAN DFPT permittivity and Born charges with their ground state (8 atoms, 75 k-points, 7×7×7 k-mesh for the density and further k-points of its own for the field's response): 48 s on 16 vCPUs (AMD EPYC).", "Our DFT code, RPA@r²SCAN dielectric matrix at one q-point with its ground state (8 atoms, 4 k-points, 1,061 empty bands, 150 eV screening cutoff): 29 s on 16 vCPUs (Intel Xeon).", "Our DFT code, DD-RSH-CAM single point (8 atoms, 75 k-points): 40 s on 16 vCPUs (AMD EPYC).", "Our DFT code, DD-RSH-CAM's screened stand-in single point with band energies (8 atoms, 75 k-points, bands at 3 k-points): 88 s on 16 vCPUs (AMD EPYC).", "Our DFT code, r²SCAN single point, 2 runs (8 atoms): 10 s (36 k-points) and 26 s (147 k-points) on 4 vCPUs.", "Our DFT code, r²SCAN single point with band energies, 3 runs (8 atoms): from 5 s (75 k-points, bands at 4 k-points) to 17 s (36 k-points, bands at 39 k-points) on 4 vCPUs (Intel Xeon 6975P-C), summing to 30 s.", "Our DFT code, HSE06 single point with band energies (8 atoms, 75 k-points, bands at 3 k-points): 78 s on 16 vCPUs (AMD EPYC).", "Our DFT code, r²SCAN DFPT Γ-point phonons, permittivity and Born charges with their ground state (8 atoms, 75 k-points, 7×7×7 k-mesh for the density and further k-points of its own for the field's response): 43 s on 16 vCPUs (AMD EPYC).", "pydefect, finite-size charge corrections, 14 runs: 2 to 3 s each on 4 vCPUs (AMD EPYC), summing to 33 s.", "Its runs, timed or not, include those on the perfect crystal, and the semilocal search for the defect's structures."]}}